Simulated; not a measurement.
{"formula": "V2FePt3", "space_group": "Cmmm", "property": "magnetic moments under pressure", "method": {"name": "r²SCAN, from cells of slightly less and more volume with the shape and atoms relaxed, at 0 K", "program": "dft", "known_error": "In our tests of r²SCAN on three strongly magnetic metals, the net moment's fall with pressure was within 12% of the measured one in two of them, but three times too small in YFe₂, and in 29 crystals whose d ln m/d ln V was 1 or more, another meta-GGA found no magnetic order in half, and typically differed by a factor of two in the rest."}, "notes": ["r²SCAN can give V, Cr or Mn moments that are too large, or that the real metal lacks, and may then make it far too soft. In one test, on ten metals in which a third or more of the atoms were of those elements and had at least 1 μB, three bulk moduli were 24 to 43% below the measured ones, and the rest within 18%.", "The values leave out spin–orbit coupling.", "The remaining notes are on the crystal's structure and ground state.", "r²SCAN puts the magnetic metals Cr, Fe and Co too low in energy beside many of their compounds, so one that has been made can seem unstable, most of all where that element is among its competing phases.", "r²SCAN can give a metal moments that are too large, or that the real one lacks, and can choose the wrong order.", "r²SCAN's large moments on V made several metals' volumes over 5% too large in our tests."], "values": {"log_moment_slope_with_log_volume": 1.11, "hydrostatic_bulk_modulus_GPa": 212}, "structure": {"cell": {"a": 3.859, "b": 11.538, "c": 3.834}, "sites": [["V", "4i", 0, 0.3348, 0], ["Fe", "2a", 0, 0, 0], ["Pt", "2c", 0.5, 0, 0.5], ["Pt", "4j", 0, 0.1657, 0.5]], "relaxed_in": "r²SCAN", "starting_structure": "a calculated one from the Alexandria database"}, "ground_state": {"method": "r²SCAN", "program": "dft", "energy_above_hull_meV_per_atom": 29, "magnetic_order": "antiferromagnetic"}, "notes_on_the_results": {"notes": ["With 2% less and more volume (steps of 0.02 in ln V), and the shape and atoms relaxed, in the same magnetic order, the pressure changes by +4.45 and −4.03 GPa, which is a bulk modulus of 212 GPa. Each 1% of volume changes a by 0.32%, b by 0.38% and c by 0.30%.", "The integral of the spin density's size, which is 1.26 μB per atom, changes by −2.25% when squeezed and by +2.18% when stretched, so d ln m/d ln V is 1.11."]}, "run_times": {"this_property": ["r²SCAN relaxation in a fixed cell, 6 runs (12 atoms, 486 k-points, spin-polarised): from 16 s (1 step) to 42 s (2 steps) on 16 vCPUs, summing to 2.8 min."]}}